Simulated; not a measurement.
{"formula": "CuCrZrS4", "space_group": "Imma", "property": "effective masses", "method": {"name": "r²SCAN without spin–orbit coupling or phonons, as the bare bands' conductivity masses, averaged over each edge's carriers at 300 K", "program": "The DFT code and BoltzTraP2 26.3.1", "known_error": "We have no test on magnets, whose masses depend strongly on the functional."}, "notes": ["A carrier's mass is the harmonic mean over directions.", "The distance to the next band is the least at one k-point, among the states within 0.1 eV of the edge.", "The moments are held in their order, which a real crystal may have lost at 300 K. Another order, even of nearly the same energy, can halve or double a heavy mass.", "The remaining notes are on the crystal's structure and ground state.", "r²SCAN can choose the wrong magnetic order, or give one to a crystal that really has none."], "caution": "Some of these results are doubtful; see the notes after them.", "structure": {"cell": {"a": 7.245, "b": 7.204, "c": 10.112}, "sites": [["Cu", "4e", 0, 0.25, 0.6203], ["Cr", "4a", 0, 0, 0], ["Zr", "4c", 0.25, 0.25, 0.25], ["S", "8h", 0, -0.0006, 0.7581], ["S", "8i", 0.2291, 0.25, 0.9977]], "relaxed_in": "r²SCAN", "starting_structure": "a calculated one from the Materials Project"}, "values": {"electron_mass_mₑ": 0.31, "electron_masses_by_direction_mₑ": {"along b": 0.2, "along a": 0.36, "along c": 0.52}, "electron_density_of_states_mass_mₑ": 0.29, "effective_density_of_conduction_states_at_300_K_per_cm3": 3.9e+18, "distance_to_the_next_conduction_band_of_its_spin_eV": 0.18, "hole_mass_mₑ": 0.81, "hole_masses_by_direction_mₑ": {"along b": 0.77, "along a": 0.78, "along c": 0.88}, "hole_density_of_states_mass_mₑ": 1.3, "effective_density_of_valence_states_at_300_K_per_cm3": 3.5e+19, "distance_to_the_next_valence_band_of_its_spin_eV": 0.0}, "ground_state": {"method": "r²SCAN", "program": "dft", "energy_above_hull_meV_per_atom": 0, "magnetic_order": "antiferromagnetic"}, "notes_on_the_results": {"notes": ["The gap of these bands, 0.31 eV, is well under HSE06's, 0.88, but HSE06 can overstate the gaps of such compounds, so either may be the nearer.", "The real crystal may be a metal, without these band edges.", "The magnetic cell is twice as large as the crystal's primitive cell. That folds the bands, so the next band can be the same one, brought from another wavevector.", "The remaining notes are on the crystal's structure and ground state.", "Without a U, the gap in r²SCAN of a compound with moments on an open d shell can be several times too narrow."]}, "run_times": {"this_property": ["r²SCAN single point with band energies, 8 runs (28 atoms, 192 k-points, spin-polarised): from 38 s (bands at 26 k-points) to 2.9 min (bands at 160 k-points) on 16 vCPUs (AMD EPYC), summing to 17 min.", "BoltzTraP2, band interpolation and Boltzmann transport (28 atoms, 14 bands, 622 irreducible k-points): 14 s on 4 vCPUs (AMD EPYC).", "Together these used 4.5 vCPU-hours."]}}